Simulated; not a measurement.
{"formula": "Ta2O5", "space_group": "C2/c", "property": "point defect", "of": {"defect": "interstitial O"}, "method": {"name": "DD-RSH-CAM supercell at one k-point, with the atoms relaxed from where r²SCAN left them after a search in PBEsol, and corrected for its size, with r²SCAN's changes of energy in a larger supercell of 168 atoms", "program": "VASP 6.6.1, with our DFT code for the band gap and the permittivities, and pydefect 0.10.1 for the correction", "known_error": "This sort of defect wasn't checked systematically, but donors' levels deeper than 0.1 eV were 0.4 eV from measured ones on average, and anion vacancies' 0.2 eV; those tests had no larger supercell and no relaxation in the hybrid."}, "notes": ["Charges from +2 to −2 were calculated, in a supercell of 70 atoms whose images lie 9.7 Å apart. There, at one mean-value k-point, away from Γ, VASP relaxed 37 defect structures with PBEsol, and then, with r²SCAN, the best at each charge that the defect held. A relaxation stops, often at its first step in the second functional, once it is predicted to gain under 4 meV more in the first or 8 meV in the second, and that gain is counted. One that runs out of steps may have up to 50 meV left. The size correction (after Kumagai and Oba) uses a static permittivity of 20 to 47 by axis.", "VASP then relaxed the perfect cell and six of the defect's structures in DD-RSH-CAM, on the same lattice. The perfect cell's atoms moved by up to 0.07 Å, which gained 0.40 eV, and the defect's structures were given the same moves beforehand. The valence-band top is the perfect cell's highest level, moved by r²SCAN's step from its k-point to the true top. The gap of 5.71 eV is DD-RSH-CAM's by our DFT code on r²SCAN's structure, plus the 0.03 eV by which relaxing widened it at the cell's k-point. These values leave out spin–orbit coupling, which narrows the ground state's gap by 0.04 eV. DD-RSH-CAM's share of exact exchange falls from 100% at short range to 20% at long range, which is the inverse of the crystal's electronic permittivity, and is half way between at 0.3 Å. Where a band edge is made of d levels whose shell isn't full, DD-RSH-CAM's gap can be far too wide: by 1 to 3 eV in the monoxides from MnO to NiO (Liu et al., 2020, J. Phys.: Condens. Matter 32, 015502). In our tests it is 0.7 eV too wide in TiO₂, whose shell is empty, and in LiCoO₂, whose cobalt has no moment, it is 6.5 eV where HSE06 gives 4.2.", "Each charge's spin was chosen in PBEsol, at a k-point that splits degenerate levels, so a higher one may be the true one. Only its likeliest places were calculated, so a lower one may have been missed. Only the nearest neighbours are listed, so longer bonds may be left out.", "The remaining notes are on the crystal's structure and ground state.", "In a wide-gap oxide of Ti, V, Nb, Ta, Mo or W, the gap in r²SCAN is typically 0 to 15% below the measured edge of absorption, by our tests."], "structure": {"cell": {"a": 12.82, "b": 4.867, "c": 5.534, "beta": 103.83}, "sites": [["Ta", "8f", 0.1403, 0.2463, 0.2653], ["O", "4e", 0, 0.1032, 0.25], ["O", "8f", 0.1103, 0.4452, 0.975], ["O", "8f", 0.2049, 0.0707, 0.6276]], "relaxed_in": "r²SCAN", "starting_structure": "a calculated one from the Open Quantum Materials Database"}, "values": {"host_band_gap_eV": 5.71, "stable_charges": [2, 0, -2], "transition_levels": [{"charges": "+2/0", "above_valence_band_eV": 2.15, "below_conduction_band_eV": 3.55}, {"charges": "0/-2", "above_valence_band_eV": 3.42, "below_conduction_band_eV": 2.29}]}, "ground_state": {"method": "r²SCAN", "program": "our DFT code", "energy_above_hull_meV_per_atom": 0, "magnetic_order": "none"}, "notes_on_the_results": {"notes": ["With r²SCAN, VASP also relaxed the states that are stable or nearly so in a larger supercell, of 168 atoms whose images lie 12.8 Å apart, and corrected them likewise. That changed their energies by +0.09 eV at +2, +0.03 eV at +1, +0.01 eV at 0, +0.06 eV at −1 and +0.14 eV at −2. DD-RSH-CAM wasn't run in that cell, and its energies at those charges are given the same changes.", "As the Fermi level rises through the gap, the defect's charge goes from +2 to 0, then −2. (+2/0) lies 2.15 eV above the valence-band top and 3.55 eV below the conduction-band bottom. It takes more than one electron at once (negative U), and there the charge +1 lies 0.17 eV higher. (0/−2) lies 3.42 eV above the valence-band top and 2.29 eV below the conduction-band bottom. It takes more than one electron at once (negative U), and there the charge −1 lies 0.28 eV higher.", "Counting from the valence-band top, the study from r²SCAN's energies, in HSE06's gap of 4.7 eV, has (+2/0) at 1.31 eV; (0/−2) at 2.59 eV. That puts (+2/0) 3.38 eV and (0/−2) 2.10 eV below HSE06's conduction-band bottom.", "At a charge of −2, it has 3 Ta at 2.00 to 2.37 Å and 3 O at 2.20 to 2.31 Å, and one O atom has moved 0.9 Å away from it. At a charge of 0, it has 1 O at 1.44 Å, and one O atom has moved 0.7 Å away from it. At a charge of +2, it has 2 O at 1.38 to 1.42 Å.", "The defect's own relaxation in DD-RSH-CAM gained 0.32 eV at +2, 0.17 eV at +1, 0.09 eV at 0, 0.12 eV at −1 and 0.08 eV at −2.", "The following capture's numbers are only for information, and aren't settled, since one of its two states isn't counted as stable. At a charge of −2 the defect can capture a hole from the valence-band top, which frees 3.14 eV. The atoms then move, by 3.9 amu^½ Å in mass-weighted distance, and give 1.51 eV to phonons, so the emission peaks at 1.63 eV. Of that relaxation, 0.29 eV is the correction for the cell's size, mostly for the ions' polarisation beyond it. The motion and its forces are only those within the cell. By the forces that set off that motion, the phonons' mean energy is 56 meV, and so the Huang–Rhys factor is 27. That makes the band 0.69 eV wide at half its height in the cold, and 0.77 eV at 300 K. The two states' parabolas cross 0.44 eV up, which is the classical barrier to capture without light. Any error in DD-RSH-CAM's gap passes into these energies. This capture is at the level (−1/−2), 3.14 eV above the valence-band top and 2.57 eV below the conduction-band bottom. That isn't among the levels above, since the state at a charge of −1 misses being stable by 0.28 eV where it comes nearest. In that state, with one unpaired electron and 86% of the atoms' spin on two O, it has 1 O at 1.92 Å and 2 Ta at 2.05 to 2.08 Å, and one O atom has moved 0.9 Å away from it."]}, "run_times": {"this_property": ["Our DFT code, r²SCAN DFPT permittivity and Born charges with their ground state (14 atoms, 60 k-points, 60-point k-mesh for the density and further k-points of its own for the field's response): 9 s on 16 vCPUs (Intel Xeon).", "Our DFT code, RPA@r²SCAN dielectric matrix at one q-point with its ground state (14 atoms, 6 k-points, 699 empty bands, 150 eV screening cutoff): 12 s on 16 vCPUs (AMD EPYC).", "Our DFT code, DD-RSH-CAM single point (14 atoms, 36 k-points): 28 s on 16 vCPUs (AMD EPYC).", "Our DFT code, DD-RSH-CAM's screened stand-in single point with band energies (14 atoms, 36 k-points, bands at 7 k-points): 66 s on 16 vCPUs (AMD EPYC).", "Our DFT code, r²SCAN single point (14 atoms, 60 k-points): 4 s on 4 vCPUs (AMD EPYC).", "Our DFT code, HSE06 single point with band energies (14 atoms, 36 k-points, bands at 7 k-points): 61 s on 16 vCPUs (AMD EPYC).", "Our DFT code, r²SCAN single point with band energies (14 atoms, 120 k-points, bands at 4 k-points): 8 s on 4 vCPUs (AMD EPYC).", "Our DFT code, r²SCAN DFPT Γ-point phonons, permittivity and Born charges with their ground state (14 atoms, 60 k-points, 60-point k-mesh for the density and further k-points of its own for the field's response): 23 s on 16 vCPUs (AMD EPYC).", "pydefect, finite-size charge corrections, 48 runs: 1 to 4 s each on 4 vCPUs (AMD EPYC), summing to 1.8 min.", "Its runs, timed or not, include those on the perfect crystal, and the semilocal search for the defect's structures."]}}